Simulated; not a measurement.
{"formula": "Zn2TeSe", "space_group": "Cm", "property": "surface energy and band edges", "of": {"face": "(2 0 -1)", "terminations": ["Te, with Zn at 0.32 Å beneath it as cut", "Zn, with Se at 0.21 Å beneath it as cut"]}, "method": {"name": "r²SCAN+rVV10 on a slab", "program": "dft"}, "notes": ["The cut breaks 5.3 Zn–Te (2.62 to 2.63 Å) and 2.7 Zn–Se (2.46 Å) bonds per nm², for the two new faces together.", "The slab's two sides differ, so its energy and stress are their means, and any pair of numbers is in the order of the terminations.", "The slab is bare and stoichiometric. A learned potential (PET-OMat) chose its cut.", "The values leave out spin–orbit coupling.", "The remaining notes are on the crystal's structure and ground state.", "The gap in r²SCAN+rVV10 is typically 20 to 30% too narrow, by our tests.", "With spin–orbit coupling a gap in r²SCAN+rVV10 is usually too narrow, so it needn't be nearer the real one than the gap without."], "caution": "Some of these results are doubtful; see the notes after them.", "values": {"mean_surface_energy_J_per_m2": null, "ionisation_energy_eV": null, "electron_affinity_eV": null}, "structure": {"cell": {"a": 13.736, "b": 4.154, "c": 7.17, "beta": 100.22}, "sites": [["Zn", "2a", 0, 0, 0], ["Zn", "2a", 0.2363, 0, 0.7482], ["Zn", "2a", 0.4827, 0, 0.4668], ["Zn", "2a", 0.7463, 0, 0.2215], ["Te", "2a", 0.4301, 0, 0.8009], ["Te", "2a", 0.6761, 0, 0.54], ["Se", "2a", 0.1819, 0, 0.0543], ["Se", "2a", 0.9276, 0, 0.2906]], "relaxed_in": "r²SCAN+rVV10", "starting_structure": "a calculated one from the Alexandria database", "slab": {"atoms": 32, "thickness_A": 21.5, "surface_cell": {"a": 4.15, "b": 9.24, "gamma": 77.0}}}, "ground_state": {"method": "r²SCAN+rVV10", "program": "dft", "energy_above_hull_meV_per_atom": 18, "magnetic_order": "none"}, "notes_on_the_results": {"notes": ["As cut, the slab seems to have an electric field inside, from a polar cut or from charge that passes between its sides, and it wasn't relaxed. Another termination of this face needn't have one. Such a field tilts a slab's levels, and makes its energy depend on its thickness. So its figures are unreliable, and none is given as a value."], "on_the_method": {"known_error": "None applies, since it gives no value."}}, "run_times": {"this_property": ["The learned potential PET-OMat, first guess at the structure, which DFT may not use (8 atoms): 9 s on 4 vCPUs (Intel Xeon).", "The learned potential PET-OMat, screening and relaxations of candidate slabs, 4 runs (at most 128 atoms): from 37 s (1 face) to 2.4 min (15 faces) on 16 vCPUs, summing to 5.2 min.", "r²SCAN+rVV10 relaxation in a fixed cell, 8 runs (cell with vacuum): from 29 s (40 atoms, 4 k-points, 4 steps) to 1.7 min (64 atoms, 6 k-points, 5 steps) on 16 vCPUs (AMD EPYC), summing to 7.9 min.", "r²SCAN+rVV10 single point, 20 runs: from 12 s (40 atoms, 2 k-points, cell with vacuum) to 2.9 min (32 atoms, 84 k-points, cell with vacuum) on 16 vCPUs (AMD EPYC), summing to 18 min.", "r²SCAN+rVV10 single point, 5 runs: from 14 s (8 atoms, 72 k-points) to 39 s (40 atoms, 2 k-points, cell with vacuum) on 4 vCPUs (AMD EPYC), summing to 1.9 min.", "r²SCAN+rVV10 single point with band energies, 4 runs (64 atoms, cell with vacuum): from 2.1 min (6 k-points, bands at 17 k-points) to 4.0 min (14 k-points, bands at 15 k-points) on 16 vCPUs (AMD EPYC), summing to 10 min.", "r²SCAN+rVV10 single point with band energies, 2 runs (8 atoms, bands at 1 k-point): 9 s (36 k-points) and 11 s (64 k-points) on 4 vCPUs (AMD EPYC).", "HSE06 single point with band energies (8 atoms, 64 k-points, bands at 1 k-point): 33 s on 16 vCPUs (AMD EPYC).", "HSE06 single point, 4 runs (40 atoms, cell with vacuum): from 5.5 min (2 k-points) to 39 min (4 k-points) on 16 vCPUs (AMD EPYC), summing to 70 min.", "Together these used 30 vCPU-hours.", "These runs were for 6 cuts of its faces together."]}}